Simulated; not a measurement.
{"material": "amorphous SiO₂/largely crystalline HfO₂ with an oxide layer of U, at 3.6×10¹⁴ cations/cm²", "family": "thinner and thicker dipole layers between amorphous silica and largely crystalline hafnia", "design": {"dopant": "U", "codopant": null, "share": 50, "cations": 4}, "added_cations_1e14_per_cm2": {"U": 3.63}, "method": "Learned potentials made this structure. NEP89 quenched the two films, and PET-MAD relaxed them, and then, with every mass set to 25 u, melted the middle of the stack at 5000 K, held it at 3200 K for 4.5 ps, cooled it to 1400 K in 9 ps and then to 100 K, and relaxed it. r²SCAN at 500 eV (PAW, Γ point, dipole correction) then relaxed it for up to 12 steps, towards 0.12 eV/Å. Atoms tagged 0 stayed where the potentials put them, and those tagged 2 moved as one body. The undoped stacks' and crystalline oxides' values were calculated beforehand in the DFT code, with the same PAW files. A threshold shift is the vacuum step of a blank, which is the same stack with a layer of HfO₂, less this stack's. The blank's layer has as many cations as this one. What HSE06 adds to the blank is taken from a blank with eight. No cell was tested for whether bonds still join the silica to the hafnia.", "check_against_measurements": "At this dose the method failed its check. With La, Al and Y, mean shifts from the blank were 0.165 V off, where predicting no shift gives 0.166, though the three came out in the measured order. From the stack with no layer, which wasn't the check's zero, they were 0.05 V off. The measured values were interpolated or scaled from other doses, and the other elements and quantities are unchecked at this one. No measured shift was compared for U.", "limits": "There is no silicon channel, gate metal or fixed charge, and the layer was put at the interface by hand. The potentials have no explicit long-range electrostatics. PET-MAD's energies favour large dipoles more than r²SCAN's do, so it probably exaggerates differences between layers. The slab's free faces can set its gap. The melt's height is fixed by an assumed volume for each oxide, which the added thickness mostly repeats.", "note": "This is one small glass. Its step scatters from glass to glass by 0.6 to 1.2 V, depending on the layer, so only the mean of many is a prediction. A state's shares are as the DFT code divides it among the atoms, and another division would give other shares.", "zero_of_the_shifts": "The blank only adds HfO₂ to HfO₂, which should shift nothing, yet its vacuum step lies 0.21 ± 0.05 V from that of the stack with no layer, for an unknown cause. So the zero of these shifts is unsure by about that much, and those from the blank were mostly more negative than the measured ones.", "threshold_shift_of_all_cells_V": {"mean": -0.295, "standard_error": 0.068, "cells": 122, "mean_from_the_stack_with_no_layer": -0.094}, "r2SCAN": {"vacuum_step_hafnia_less_silica_eV": -1.292, "slab_gap_eV": 1.303, "highest_filled_state_shares": {"O": 0.96, "Si": 0.0, "Hf": 0.04, "U": 0.0}, "lowest_empty_state_shares": {"O": 0.11, "Si": 0.0, "Hf": 0.01, "U": 0.88}, "threshold_shift_V": 0.063, "largest_force_left_eV_per_angstrom": 0.308, "dopants": {"U": {"effective_coordination_number": 4.78, "oxygen_bond_angstrom": 2.04, "share_of_its_oxygens_on_Si": 0.05, "share_of_its_oxygens_on_Hf": 0.91}}, "Si_O_Si_bridges": 42, "oxygens_on_one_Si": 12, "O_O_bonds": 0}, "structure_from_the_learned_potentials": {"cell_angstrom": [10.5, 10.5, 29.0], "elements": "O Si Si O O O Si O O O O Si O Si Si O Si Si O O O Si Si O O O O O O O O O Si O O O Si Si O O O Si O O O O Si O Si O Si O O O O Si O O Si Si O O Si Si O O Si O Si O O O Hf O O Hf O O Hf O O O Hf Hf Hf O O Hf O O Hf O O Hf O O O Hf O O O O O O Hf Hf O O O O O O O O O O O Hf Hf O O O O O O Hf Hf O O Hf O O Hf Hf Hf O O O O Hf O Hf Hf Hf O O O U O U O O O O U O U O O O", "tags": "1101111001111010111110111011011110010100000000110000011001111100100100001221221122211221221112221111111221112112122212211121221222112222211112211111111111111111", "positions_angstrom": [[1.363, 2.346, 9.794], [1.662, 8.114, 9.691], [0.545, 3.571, 9.082], [9.751, 2.848, 12.114], [8.242, 1.904, 9.782], [7.243, 2.452, 12.316], [1.922, 2.061, 11.331], [4.433, 6.752, 5.495], [5.133, 9.379, 5.991], [7.312, 9.99, 9.816], [4.851, 5.496, 9.714], [0.185, 4.13, 11.785], [7.316, 8.804, 14.374], [8.955, 9.348, 7.131], [3.456, 10.062, 11.313], [5.259, 4.156, 5.551], [9.699, 6.841, 11.286], [8.719, 7.949, 13.998], [2.666, 8.92, 15.762], [3.288, 1.206, 11.263], [4.467, 7.216, 14.523], [8.358, 6.497, 8.385], [0.602, 1.92, 15.889], [2.977, 4.647, 14.886], [1.047, 1.075, 12.272], [4.256, 7.725, 7.932], [8.734, 6.558, 9.991], [10.193, 5.594, 12.317], [6.817, 6.023, 8.308], [5.021, 2.664, 13.641], [8.945, 7.763, 12.415], [5.214, 3.494, 16.36], [5.828, 0.146, 9.708], [9.848, 2.943, 8.107], [9.446, 10.3, 8.345], [4.502, 9.421, 18.834], [4.066, 5.213, 5.929], [9.935, 1.197, 12.298], [5.896, 3.523, 7.961], [5.955, 1.586, 6.035], [10.474, 4.151, 5.818], [6.244, 3.152, 6.415], [1.408, 8.662, 8.168], [2.59, 8.597, 5.927], [10.284, 9.016, 6.206], [8.441, 7.936, 7.705], [7.064, 2.542, 10.711], [9.577, 0.218, 11.031], [6.064, 0.06, 6.649], [7.864, 3.404, 6.228], [1.165, 8.214, 6.635], [2.559, 4.74, 5.481], [1.379, 4.453, 7.984], [5.772, 1.654, 10.302], [2.273, 9.372, 10.467], [1.242, 4.994, 6.432], [0.971, 6.608, 6.464], [2.579, 6.76, 9.587], [6.362, 1.778, 13.516], [8.698, 0.34, 9.701], [4.812, 9.705, 10.497], [6.946, 4.09, 10.262], [9.262, 3.897, 6.893], [3.867, 6.323, 8.722], [3.591, 9.389, 12.763], [5.434, 0.229, 8.149], [4.122, 8.143, 6.334], [0.419, 7.643, 10.61], [6.134, 4.733, 9.022], [9.126, 5.378, 7.535], [7.634, 10.082, 6.492], [3.843, 5.244, 7.528], [0.806, 8.825, 16.535], [5.514, 7.729, 21.702], [5.513, 10.452, 21.509], [8.833, 5.574, 19.265], [9.014, 7.729, 21.701], [7.266, 5.243, 23.464], [7.186, 7.657, 16.349], [7.538, 1.265, 19.857], [9.016, 10.452, 21.509], [0.263, 2.802, 23.514], [9.014, 3.95, 23.09], [5.563, 7.711, 19.346], [8.584, 0.132, 15.412], [3.763, 5.243, 23.464], [9.012, 2.478, 21.701], [5.086, 9.407, 14.049], [3.763, 8.051, 23.516], [7.263, 2.801, 23.519], [7.0, 2.676, 17.081], [6.998, 9.359, 19.402], [5.839, 6.942, 17.609], [9.015, 9.199, 23.092], [0.264, 8.051, 23.515], [0.265, 10.494, 23.466], [4.217, 0.528, 15.055], [2.101, 5.907, 19.004], [8.358, 6.606, 14.86], [8.435, 1.217, 17.279], [7.244, 6.584, 19.902], [5.714, 0.822, 17.439], [5.377, 9.016, 16.098], [0.263, 5.244, 23.464], [2.014, 3.949, 23.09], [3.724, 2.765, 15.098], [2.058, 10.404, 17.795], [5.935, 2.944, 18.819], [7.264, 10.492, 23.466], [10.177, 9.206, 18.412], [3.339, 2.089, 17.227], [9.016, 5.203, 21.506], [0.08, 0.344, 15.971], [2.015, 10.452, 21.509], [5.514, 5.203, 21.508], [5.514, 2.478, 21.703], [0.724, 2.389, 17.421], [5.514, 3.95, 23.091], [7.263, 6.614, 21.99], [0.456, 5.113, 17.065], [3.464, 5.424, 17.458], [8.475, 3.96, 18.14], [2.014, 2.477, 21.701], [7.085, 1.609, 15.022], [3.764, 2.802, 23.517], [3.764, 1.363, 21.992], [4.204, 3.645, 18.143], [7.264, 8.051, 23.518], [2.013, 5.203, 21.507], [2.014, 9.199, 23.091], [0.187, 6.207, 19.763], [3.776, 1.433, 19.797], [0.263, 6.613, 21.99], [5.515, 9.199, 23.092], [0.262, 1.363, 21.991], [2.014, 7.729, 21.699], [3.764, 10.493, 23.467], [1.086, 6.962, 15.254], [3.799, 6.71, 19.844], [1.83, 1.758, 18.897], [1.891, 1.992, 14.958], [7.263, 1.363, 21.992], [3.763, 6.614, 21.99], [5.609, 0.652, 19.433], [2.394, 3.795, 19.143], [8.068, 9.271, 16.916], [1.76, 7.419, 17.696], [9.399, 4.798, 16.157], [9.954, 2.925, 15.293], [2.954, 6.548, 15.559], [10.496, 4.522, 10.212], [9.186, 0.647, 13.575], [1.733, 3.582, 11.996], [7.69, 4.191, 15.714], [3.926, 10.245, 16.922], [8.63, 6.525, 17.462], [8.868, 10.419, 19.073], [9.797, 8.789, 14.895], [6.057, 0.26, 13.039], [0.114, 1.169, 19.805]]}, "structure_after_r2SCAN": {"cell_angstrom": [10.5, 10.5, 29.0], "elements": "O Si Si O O O Si O O O O Si O Si Si O Si Si O O O Si Si O O O O O O O O O Si O O O Si Si O O O Si O O O O Si O Si O Si O O O O Si O O Si Si O O Si Si O O Si O Si O O O Hf O O Hf O O Hf O O O Hf Hf Hf O O Hf O O Hf O O Hf O O O Hf O O O O O O Hf Hf O O O O O O O O O O O Hf Hf O O O O O O Hf Hf O O Hf O O Hf Hf Hf O O O O Hf O Hf Hf Hf O O O U O U O O O O U O U O O O", "tags": "1101111001111010111110111011011110010100000000110000011001111100100100001221221122211221221112221111111221112112122212211121221222112222211112211111111111111111", "positions_angstrom": [[1.342, 2.344, 9.815], [1.662, 8.116, 9.681], [0.545, 3.571, 9.082], [9.738, 2.853, 12.038], [8.246, 1.903, 9.756], [7.249, 2.581, 12.267], [1.886, 2.075, 11.352], [4.433, 6.752, 5.495], [5.133, 9.379, 5.991], [7.306, 10.002, 9.836], [4.849, 5.49, 9.716], [0.158, 4.156, 11.766], [7.317, 9.018, 14.3], [8.955, 9.348, 7.131], [3.425, 10.089, 11.287], [5.259, 4.156, 5.551], [9.686, 6.882, 11.283], [8.719, 8.12, 13.987], [2.504, 9.094, 15.646], [3.259, 1.228, 11.294], [4.664, 7.366, 14.56], [8.358, 6.497, 8.385], [0.481, 2.26, 15.717], [3.124, 4.965, 14.5], [1.02, 1.083, 12.306], [4.256, 7.725, 7.932], [8.713, 6.594, 10.002], [10.138, 5.611, 12.296], [6.817, 6.023, 8.308], [4.96, 2.843, 13.477], [9.014, 7.866, 12.428], [5.052, 3.785, 16.214], [5.828, 0.169, 9.704], [9.848, 2.943, 8.107], [9.446, 10.3, 8.345], [4.255, 9.747, 18.603], [4.066, 5.213, 5.929], [9.908, 1.213, 12.254], [5.896, 3.523, 7.961], [5.955, 1.586, 6.035], [10.474, 4.151, 5.818], [6.244, 3.152, 6.415], [1.408, 8.662, 8.168], [2.59, 8.597, 5.927], [10.284, 9.016, 6.206], [8.441, 7.936, 7.705], [7.078, 2.576, 10.661], [9.596, 0.215, 10.998], [6.064, 0.06, 6.649], [7.864, 3.404, 6.228], [1.165, 8.214, 6.635], [2.559, 4.74, 5.481], [1.379, 4.453, 7.984], [5.78, 1.683, 10.291], [2.252, 9.39, 10.454], [1.242, 4.994, 6.432], [0.971, 6.608, 6.464], [2.59, 6.771, 9.601], [6.299, 1.956, 13.412], [8.694, 0.339, 9.686], [4.799, 9.746, 10.506], [6.996, 4.122, 10.227], [9.262, 3.897, 6.893], [3.867, 6.323, 8.722], [3.561, 9.387, 12.74], [5.434, 0.229, 8.149], [4.122, 8.143, 6.334], [0.427, 7.644, 10.606], [6.134, 4.733, 9.022], [9.126, 5.378, 7.535], [7.634, 10.082, 6.492], [3.843, 5.244, 7.528], [0.68, 9.243, 16.61], [5.202, 8.047, 21.566], [5.201, 10.77, 21.372], [8.561, 5.848, 19.201], [8.702, 8.046, 21.564], [6.954, 5.56, 23.327], [7.012, 7.887, 16.257], [7.249, 1.611, 19.715], [8.704, 10.77, 21.373], [-0.049, 3.12, 23.377], [8.702, 4.268, 22.954], [5.265, 7.988, 19.214], [8.439, 0.362, 15.35], [3.451, 5.561, 23.327], [8.7, 2.796, 21.564], [5.089, 9.57, 13.946], [3.451, 8.369, 23.379], [6.951, 3.119, 23.382], [6.791, 2.944, 16.994], [6.713, 9.684, 19.307], [5.583, 7.245, 17.482], [8.703, 9.517, 22.956], [-0.048, 8.369, 23.379], [-0.047, 10.811, 23.33], [4.07, 0.746, 14.869], [1.757, 6.174, 18.832], [8.241, 6.8, 14.824], [8.264, 1.49, 17.207], [6.953, 6.885, 19.762], [5.55, 1.131, 17.324], [5.275, 9.33, 15.986], [-0.049, 5.561, 23.327], [1.702, 4.267, 22.954], [3.64, 3.082, 14.884], [1.818, 10.694, 17.637], [5.642, 3.246, 18.691], [6.952, 10.81, 23.329], [9.943, 9.555, 18.402], [3.181, 2.345, 17.072], [8.704, 5.52, 21.37], [-0.088, 0.705, 15.812], [1.703, 10.769, 21.372], [5.202, 5.521, 21.371], [5.202, 2.796, 21.567], [0.56, 2.721, 17.255], [5.202, 4.267, 22.954], [6.951, 6.932, 21.854], [0.175, 5.385, 17.28], [3.151, 5.71, 17.214], [8.234, 4.228, 18.038], [1.702, 2.795, 21.564], [6.967, 1.802, 14.937], [3.452, 3.12, 23.38], [3.452, 1.68, 21.855], [3.945, 3.966, 17.961], [6.952, 8.368, 23.381], [1.701, 5.52, 21.371], [1.702, 9.516, 22.955], [-0.112, 6.537, 19.675], [3.47, 1.713, 19.671], [-0.049, 6.931, 21.853], [5.203, 9.517, 22.956], [-0.05, 1.681, 21.854], [1.701, 8.047, 21.563], [3.452, 10.811, 23.33], [1.107, 6.675, 15.056], [3.496, 7.007, 19.659], [1.568, 2.048, 18.773], [1.794, 2.323, 14.819], [6.951, 1.681, 21.856], [3.451, 6.932, 21.853], [5.312, 0.993, 19.319], [2.169, 4.078, 18.992], [7.891, 9.515, 16.85], [1.392, 7.738, 17.602], [9.239, 5.055, 16.135], [9.89, 3.31, 15.094], [2.936, 6.813, 15.268], [10.51, 4.55, 10.196], [9.06, 0.706, 13.489], [1.705, 3.6, 12.01], [7.571, 4.38, 15.594], [3.766, 10.568, 16.724], [8.362, 6.765, 17.383], [8.57, 10.722, 18.991], [9.787, 8.904, 14.96], [5.989, 0.437, 12.94], [-0.191, 1.496, 19.643]]}, "run_times": ["melt and quench of 2 cells with the learned potential PET-MAD, 64 runs (160 atoms): 1,976 to 4,891 s each on 4 vCPUs (AMD EPYC, Intel Xeon).", "r²SCAN relaxation, 128 runs (160 atoms): 357 to 4,882 s each on 16 vCPUs (AMD EPYC, Intel Xeon).", "HSE06 single point, 4 runs (160 atoms): 571 to 777 s each on 16 vCPUs (AMD EPYC)."]}